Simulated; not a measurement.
{"formula": "HoWB4", "space_group": "Pbam", "property": "electronic permittivity and Born charges", "method": {"name": "HSE06 perturbation theory, with the ions held, on the structure from r²SCAN", "program": "our DFT code", "known_error": "In our tests of HSE06 on 19 crystals without moments, the electronic permittivity was typically 2% from the measured one, and at worst 35% too low, but no tested crystal had 4f in the core."}, "notes": ["The structure's stability wasn't tested in HSE06.", "The values leave out spin–orbit coupling.", "The remaining notes are on the crystal's structure and ground state.", "Ho is calculated as trivalent, with its 4f electrons held in the core, so their moment and levels are left out. Its PAW file is pslibrary's, regenerated with an added f projector that was set by agreement with VASP.", "In an intermetallic compound, boride, carbide or silicide of a transition metal, the gap in r²SCAN can be too wide as well as too narrow.", "The ground state's values with spin–orbit coupling are our DFT code's without it, plus the changes that VASP finds in r²SCAN, since our DFT code can't add it with our PAW files that hold 4f electrons in the core."], "caution": "Some of these results are doubtful; see the notes after them.", "structure": {"cell": {"a": 6.009, "b": 11.61, "c": 3.608}, "sites": [["Ho", "4g", 0.1275, 0.1493, 0], ["W", "4g", 0.1303, 0.4159, 0], ["B", "4h", 0.0236, 0.6935, 0.5], ["B", "4h", 0.114, 0.5475, 0.5], ["B", "4h", 0.1335, 0.9681, 0.5], ["B", "4h", 0.213, 0.8136, 0.5]], "relaxed_in": "r²SCAN", "starting_structure": "a calculated one from the Materials Project"}, "values": {"electronic_permittivity": null, "refractive_index": null, "principal_refractive_indices": null, "birefringence": null, "reflectance_below_the_gap": null, "electronic_polarisability_Å3_per_formula_unit": null, "electronic_permittivity_tensor": null, "born_charges_e": null}, "ground_state": {"method": "r²SCAN", "program": "our DFT code", "energy_above_hull_meV_per_atom": 0, "magnetic_order_without_4f_moments": "none"}, "notes_on_the_results": {"notes": ["The numbers that follow are only as calculated, and are too unsure to count as results. The response to a field didn't converge with the k-points of our usual mesh, and no finer one was run.", "Electronic permittivity ε∞, with the ions held: 23.53 along a, 20.27 along b and 22.20 along c, with a mean of 22.00. Well below the gap and above the vibrations, the mean gives a refractive index of 4.691, and the birefringence is 0.348.", "Born charges in e, as means over directions: Ho +3.95 (principal values +3.14, +3.80 and +4.91), W −3.45 (principal values −5.21, −2.78 and −2.35), B1 +0.06 (principal values −0.48, +0.13 and +0.53), B2 −0.25 (principal values −1.15, −0.06 and +0.46), B3 +0.05 (principal values −0.34, +0.12 and +0.39), B4 −0.37 (principal values −1.47, −0.31 and +0.67).", "Where the gap without exact exchange is narrow or closed, as it is here, HSE06's electronic permittivity can be far off."]}, "run_times": {"this_property": ["Our DFT code, HSE06 single point (24 atoms, 30 k-points): 85 s on 16 vCPUs (Intel Xeon).", "Our DFT code, HSE06 DFPT permittivity and Born charges with their ground state (24 atoms, 30 k-points): 11 min on 16 vCPUs (AMD EPYC).", "Together these used 3.4 vCPU-hours."]}}